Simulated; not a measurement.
{"formula": "CuInTe2", "space_group": "I-42d", "property": "each d shell's own U and V, and the gap and moments with them", "method": {"name": "linear response for U and V in r²SCAN, starting from the crystal as relaxed in r²SCAN+rVV10", "program": "dft", "settings": {"element": "Cu"}, "run_in": "r²SCAN+U+V", "as_run": ["Linear response in the DFT code, in r²SCAN, gives this crystal no U. Cu has a full d shell, with every orbital at least 97% filled, and a full shell barely responds to a shift of its levels, so that a U from it would mean nothing."], "in_general": "U, the repulsion within a d shell, and V, that with the ligands' p shells, come from their occupations' response to shifted levels, self-consistently in r²SCAN, on the ground state's structure and magnetic order. A U belongs to its functional and orbitals, here the 2+ ions'. Gaps missed measured ones by 0.4 eV on average in chlorides, bromides and chalcogenides, and 1 in oxides. MnF₂'s is over 3 eV too narrow. The DFT code calculates the states, their responses and each U and V. Our own scripts take means, gaps and orbitals' shares from its outputs, and the middle of any V that it gives only as a range."}, "values": {"mean_U_by_linear_response_in_r²SCAN_in_eV": null, "mean_V_to_the_ligands_by_linear_response_in_r²SCAN_in_eV": null, "band_gap_by_r²SCAN+U+V_in_eV": null, "band_gap_by_r²SCAN+U_with_its_own_U_and_no_V_in_eV": null, "largest_moment_of_an_atom_by_r²SCAN+U+V_in_μB": null}, "structure": {"cell": {"a": 6.199, "c": 12.415}, "sites": [["Cu", "4a", 0, 0, 0], ["In", "4b", 0, 0, 0.5], ["Te", "8d", 0.2156, 0.25, 0.125]], "relaxed_in": "r²SCAN+rVV10", "starting_structure": "a measured one from the Crystallography Open Database"}, "notes_on_the_results": {"notes": ["Linear response in the DFT code, in r²SCAN, gives this crystal no U. Cu has a full d shell, with every orbital at least 97% filled, and a full shell barely responds to a shift of its levels, so that a U from it would mean nothing."]}, "run_times": {"this_calculation": ["r²SCAN+U+V ground state (8 atoms, 2×2×2 k-mesh): 4 s on 16 vCPUs (Intel Xeon)."]}}